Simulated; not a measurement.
{"material": "rutile TiO₂ with 1 Gd for Ti and 1 Ta for Ti in 8 formula units, in the lowest arrangement found, stress-free", "wanted": "its permittivity, soft modes and gap, as a capacitor's dielectric", "series": ["rutile TiO₂ with 1 M for Ti and 1 Ta for Ti in 8 formula units, in the lowest arrangement found, stress-free: M changes", "rutile TiO₂ with 1 Gd for Ti in 8 formula units, made neutral, in the lowest arrangement found, stress-free: what makes it neutral changes", "rutile TiO₂ with 1 Gd for Ti and 1 M for Ti in 8 formula units, in the lowest arrangement found, stress-free: M changes", "rutile TiO₂ with n times 1 Gd for Ti and 1 Ta for Ti, in the lowest arrangement found, stress-free: the share changes"], "method": "Plane-wave PAW DFT in VASP 6.6.1 (a patched build, r10), at 0 K and without spin, in a neutral periodic cell, Ti₆GdTaO₁₆. It has a cutoff of 600 eV, mostly the GW potentials, a correction for Pulay stress, and 16 k-points, moved a quarter of a step off Γ. The 4f shell of Gd is held in the core. The learned potential PET-MAD relaxed all 4 distinct arrangements of the added and missing atoms. It then searched for distortions from 37 shaken starts, and PBEsol relaxed its lowest 3 minima and went on from the lowest. As the cell repeats, its added Gd and Ta atoms form endless rows of sites under 4.7 Å apart. Each functional relaxed the atoms and the lattice itself, and went on downhill wherever a vibration at Γ was unstable, alone or with a strain, whose stiffness was taken from the learned potential. So only distortions with this cell's period were tried. Force constants are by central differences: along all 69 directions in PBEsol, and along the soft and polar ones (13 in r²SCAN+rVV10 and 19 in the LDA) in the others, with PBEsol's between the rest. Optical permittivities and Born charges are by perturbation theory, which VASP doesn't have for meta-GGAs. So each permittivity that is labelled r²SCAN+rVV10 has that functional's structure and forces, but PBEsol's optical part and Born charges on that structure. For fields of 1 MV/cm, the atoms are relaxed at fixed strain under the field's forces on their zero-field Born charges, with the symmetry that the field leaves. Gaps are on a finer mesh through Γ. A hybrid's is for the r²SCAN+rVV10 structure, as PBEsol's gap there plus the hybrid's change from it on a coarse mesh. The dielectric-dependent hybrid is PBE0 with its share of exact exchange set to 1 over PBEsol's mean optical permittivity there.", "definitions": "Permittivities are relative and at fixed strain, for one domain with classical ions at 0 K, and have no part from moving walls, hopping defects or carriers. a, b and c are the conventional axes of the ideal rutile structure, as this cell deforms them. Where it shears them, values along a, b and c are along the three perpendicular directions that lie nearest to them. A mean is a third of the trace. A numerical range is for every force constant being 0.1 eV/Å² stiffer or softer, and a permittivity is given as over a value where a direction that carries a dipole is too flat to resolve. The permittivity between two fields is the change in electric displacement over the change in field, each applied to the relaxed cell. An axis's soft mode is the lowest transverse vibration that gives at least a tenth of the ions' permittivity along it, or else the one that gives most. Where several give about a tenth, a slight change in the forces can change which that is. A negative frequency is an imaginary one. A polar distortion is one that allows a polarisation which the ions on their ideal sites wouldn't, and may be only a dopant's off-centring. Shifts are from the nearest ideal sites, less the anions' mean shift. Their polarisation has no part from the electrons, and includes that of the atoms that move around a dopant or vacancy, which isn't ferroelectricity. Space groups hold within 0.012 Å, and coordinations are Hoppe's effective ones. A cell's framework is the bonds of the cations on Ti's sites, up to 1.3 times each one's mean length. The cell counts as its phase while it keeps most of the ideal framework's bonds, gains few others, and keeps roughly its shape, so it may be tilted, distorted, or rebuilt around a dopant.", "known_errors": ["Against measurements, where the first method is judged by marks that were set beforehand. In these checks alone, a cell with any polar distortion counts as having a 1/ε of 0, since none of the measured crystals is ferroelectric.", "1/ε of rutile, anatase, SnO₂ and GeO₂ at room temperature, in r²SCAN+rVV10, PBEsol and the LDA: 7 values are off by a mean 27%, 31% and 21%, or with signs −23%, −31% and −19% (mark 20%). That misses.", "1/ε of rutile, titanates and BaZrO₃ under 50 K, in r²SCAN+rVV10, PBEsol and the LDA: 6 values are off by a mean 32%, 49% and 31%, or with signs −27%, −49% and −2.7% (mark 20%). That misses.", "1/ε between undoped oxides or their axes, in r²SCAN+rVV10, PBEsol and the LDA: 20 changes are off by 23%, 24% and 26% of their mean size (mark 50%); the sign is right in 20, 20 and 20 of 20 (mark 80%). That passes. Scored again afterwards, with each polar cell's own permittivity: 20 changes are off by 24%, 26% and 26% of their mean size; the sign is right in 20, 19 and 20 of 20.", "1/ε with doping or alloying, in rutile, perovskites and MgO, where Al in rutile has only a sign, in r²SCAN+rVV10, PBEsol and the LDA: 7 changes are off by 132%, 122% and 136% of their mean size (mark 50%); the sign is right in 8, 5 and 7 of 10 (mark 80%). That misses. Scored again afterwards, with each polar cell's own permittivity: 7 changes are off by 62%, 72% and 63% of their mean size; the sign is right in 8, 6 and 7 of 10.", "SrTiO₃'s permittivity between ±1 MV/cm at room temperature, from a fit that is probably extrapolated, and which of two directions in rutile a field lowers more, in r²SCAN+rVV10, PBEsol and the LDA: 1 value is off by 39%, 54% and 17%, or with signs 39%, 54% and 17% (mark 30%); the sign is right in 1, 1 and 1 of 1 (mark 100%). That misses.", "Undoped oxides' soft modes at room temperature, in r²SCAN+rVV10, PBEsol and the LDA: 11 values are off by a mean 17%, 27% and 15%, or with signs −14%, −27% and −9% (mark 15%). That misses.", "Undoped oxides' lattice constants at room temperature, in r²SCAN+rVV10, PBEsol and the LDA: 12 values are off by a mean 0.2%, 0.3% and 1.2%, or with signs −0.2%, −0.3% and −1.2% (mark 0.5%). That passes.", "Undoped oxides' optical permittivity, which for the first method is PBEsol's on its structure, in r²SCAN+rVV10, PBEsol and the LDA: 7 values are off by a mean 15%, 16% and 15%, or with signs 15%, 16% and 15% (mark 10%). That misses.", "Undoped oxides' gaps, mostly optical ones, in HSE06, the dielectric-dependent hybrid, r²SCAN+rVV10, PBEsol and the LDA: 18 values are off by a mean 8%, 6%, 29%, 42% and 40%, or with signs −2.6%, 3.0%, −29%, −42% and −40% (mark 10%); 11 changes are off by 38%, 20%, 38%, 48% and 43% of their mean size (mark 50%); the sign is right in 10, 11, 10, 9 and 10 of 11 (mark 80%). That passes.", "Undoped rutile TiO₂ is much too soft here. Its permittivity in r²SCAN+rVV10 is about 270 along a and 440 along c, against a measured 90 and 167 at room temperature, and 115 and 251 at 4 K (Samara and Peercy). So it probably turns polar too readily with strain or dopants. In PBEsol even the stress-free crystal distorts, by its vibration at (½, ½, ¼), which the real one doesn't.", "A ferroelectric cell's permittivity is that of one frozen domain. So a dopant or strain that makes it more polar can lower it here, and yet raise it at room temperature, by bringing the Curie point nearer. No such permittivity has a check against measurements.", "A finer k-mesh moved a soft mode's force constant by up to 0.1 eV/Å² in rutile, anatase and SrTiO₃, which is about 3% of a permittivity of 100, and 30% of one of 1,000. Equivalent axes can differ by as much. Four cases were repeated whole on finer meshes, which moved their gaps by under 1%.", "In the first 63 repeats in Quantum ESPRESSO, with other potentials, PBEsol's 1/ε differed by a median 3%. Soft crystals differed more: KTaO₃'s permittivity was about 330 here and 2,500 there, and BaO's 109 and 75.", "A doped cell is one arrangement, and not an average over them. So the arrangement, and the cell's shape, can decide the sign of a change, and of a trend with the share.", "The learned potential slightly favours polar forms. Of the first 135 cells that were searched again from another seed, two ended lower, by 1 and 4 meV per formula unit. "], "doubts": ["Some of these results are doubtful; see the notes after them."], "static_permittivity_along_a_b_c": {"r²SCAN+rVV10": [91.5, 118, 92.7], "PBEsol": ["over 100", "over 100", 93.7], "LDA": [94.2, 100, 93.6]}, "mean_static_permittivity": {"r²SCAN+rVV10": 101, "PBEsol": "over 99", "LDA": 95.9}, "principal_static_permittivities": {"r²SCAN+rVV10": [85.6, 95.2, 122], "PBEsol": [57.0, 96.3, "over 150"], "LDA": [75.6, 97.2, 115]}, "optical_permittivity_along_a_b_c": {"PBEsol on the r²SCAN+rVV10 structure": [6.19, 6.17, 7.21], "PBEsol": [6.05, 6.05, 7.12], "LDA": [6.33, 6.3, 7.33]}, "along b (the most polarisable axis in PBEsol)": {"static_permittivity's_numerical_range": {"r²SCAN+rVV10": [107, 135], "PBEsol": [104, "no upper bound"], "LDA": [91.7, 112]}, "permittivity_between_fields_of_±1_MV_per_cm": {"r²SCAN+rVV10": 122, "PBEsol": 102, "LDA": 125}, "polarisation_gained_in_each_field_uC_per_cm2": {"r²SCAN+rVV10": [11.8, 9.58], "PBEsol": [7.45, 10.48], "LDA": [14.18, 7.77]}, "energy_stored_in_each_field_J_per_cm3": {"r²SCAN+rVV10": [6.2, 4.55], "PBEsol": [3.34, 5.24], "LDA": [8.66, 3.69]}}, "soft_mode_along_a_b_c_per_cm": {"r²SCAN+rVV10": [40, 40, 85], "PBEsol": [-11, -11, 81], "LDA": [38, 38, 87]}, "its_share_of_the_ions'_permittivity": {"r²SCAN+rVV10": [0.22, 0.34, 0.25], "PBEsol": [0.19, 0.19, 0.3], "LDA": [0.24, 0.3, 0.22]}, "the_cell's_lowest_and_highest_optical_vibration_per_cm": {"PBEsol": [-11, 834]}, "gap_eV": {"r²SCAN+rVV10": 2.46, "PBEsol": 2.14, "LDA": 2.04, "HSE06": 3.65, "dielectric-dependent hybrid": 3.48}, "dielectric-dependent_hybrid's_share_of_exact_exchange": 0.153, "space_group": {"r²SCAN+rVV10": "P1, with a polar distortion", "PBEsol": "Cm, with a polar distortion", "LDA": "P1, with a polar distortion"}, "a_b_c_A": {"r²SCAN+rVV10": [4.697, 4.7, 3.045], "PBEsol": [4.723, 4.723, 3.035], "LDA": [4.649, 4.654, 3.013]}, "angles_deg": {"r²SCAN+rVV10": [89.9, 90.2, 92.0], "PBEsol": [89.9, 90.1, 92.6], "LDA": [89.9, 90.1, 91.6]}, "volume_per_formula_unit_A3": {"r²SCAN+rVV10": 33.6, "PBEsol": 33.82, "LDA": 32.58}, "mean_polar_shift_of_Ti_along_a_b_c_A": {"r²SCAN+rVV10": [-0.058, 0.016, 0.014], "PBEsol": [-0.046, 0.046, 0.02], "LDA": [-0.057, 0.009, 0.005]}, "polarisation_of_the_ions'_shifts_by_formal_charges_uC_per_cm2": {"r²SCAN+rVV10": 5.0, "PBEsol": 7.8, "LDA": 5.0}, "saddles_that_it_left": {"r²SCAN+rVV10": ["Cm, with a vibration of 22i per cm, for a gain of 0.42 meV per formula unit"], "LDA": ["Cm, with a vibration of 32i per cm, for a gain of 1.77 meV per formula unit"]}, "what_explains_them_in_r²SCAN+rVV10": {"by_element": {"Ti": {"mean_bond_A": 1.939, "shortest_bond_A": 1.813, "coordination": 5.4, "largest_shift_A": 0.29, "mean_PBEsol_born_charge_along_a_b_c_e": [5.63, 5.58, 6.78]}, "Gd": {"mean_bond_A": 2.219, "shortest_bond_A": 2.185, "coordination": 5.9, "largest_shift_A": 0.19, "mean_PBEsol_born_charge_along_a_b_c_e": [4.35, 4.35, 5.31]}, "Ta": {"mean_bond_A": 1.982, "shortest_bond_A": 1.931, "coordination": 5.8, "largest_shift_A": 0.1, "mean_PBEsol_born_charge_along_a_b_c_e": [6.76, 6.99, 8.48]}, "O": {"largest_shift_A": 0.35, "mean_PBEsol_born_charge_along_a_b_c_e": [-2.81, -2.8, -3.4]}}, "framework's_bonds": {"ideal": 48, "lost": 0, "new": 0}, "valence_edge": {"over_the_mean_potential_at_the_oxygen_cores_eV": 122.65, "elements'_shares": {"O": 0.98}}, "conduction_edge": {"over_the_mean_potential_at_the_oxygen_cores_eV": 125.1, "elements'_shares": {"Ti": 0.92, "O": 0.05}}}, "changes": {"from": "rutile TiO₂, stress-free", "1000 over the mean static permittivity": {"r²SCAN+rVV10": 6.8, "PBEsol": 6.2, "LDA": 6.3, "methods_agree_on_the_sign": "yes", "note": "In PBEsol this change is only an estimate, since a direction in this cell is too flat to resolve. With a force constant of 0.02 eV/Å² there, 1000 over that cell's permittivity is 8.3, but it could be from 0 to 10.1."}, "the permittivity between fields of ±1 MV/cm along the most polarisable axis": {"r²SCAN+rVV10": -182.0, "PBEsol": -313.0, "LDA": -147.0, "methods_agree_on_the_sign": "yes"}, "the gap, in eV": {"r²SCAN+rVV10": 0.25, "PBEsol": 0.27, "LDA": 0.2, "HSE06": 0.25, "dielectric-dependent hybrid": 0.48, "methods_agree_on_the_sign": "yes"}}, "r²SCAN+rVV10_structure": {"cell_A": [[4.615, 4.618, -0.002], [4.778, -4.781, -0.013], [-4.687, 0.075, -6.083]], "fractional_positions": {"Ti": "0.3855 0.8460 0.7694; 0.8699 0.3999 0.7433; 0.2328 0.2348 0.4899; 0.6132 0.1228 0.2548; 0.9944 0.0213 0.0083; 0.4939 0.4564 0.9735", "Gd": "0.1524 0.6278 0.2484", "Ta": "0.7605 0.7661 0.5054", "O": "0.3720 0.1756 0.7378; 0.3767 0.5659 0.7484; 0.0689 0.7634 0.5343; 0.4861 0.7723 0.5533; 0.1201 0.3044 0.2481; 0.1210 0.9508 0.2510; 0.1843 0.4739 0.9461; 0.8808 0.0721 0.7570; 0.8802 0.6825 0.7549; 0.5490 0.2523 0.4917; 0.9364 0.2495 0.4889; 0.6143 0.4397 0.2480; 0.3086 0.0033 0.0085; 0.6973 0.0048 0.0103; 0.6203 0.8301 0.2617; 0.7812 0.4846 0.9668"}}, "notes_on_the_results": {"doubts": ["In PBEsol a vibration that carries a dipole is so soft that the static permittivity along b (the most polarisable axis in PBEsol) is uncertain by more than 20%.", "In the LDA a field of 1 MV/cm polarises it over 50% more than its static permittivity would, so it's probably driven into or near another form, and may not come back.", "In r²SCAN+rVV10, PBEsol and the LDA the cell is polar, so its permittivity may be a frozen ferroelectric's, and far from that at room temperature.", "In PBEsol a vibration is so flat that the space group, and the directions of any tilts or polarisation, aren't settled."]}, "run_times": ["a search with the learned potential PET-MAD, 3 runs (24 atoms): 65 to 150 s each on 16 vCPUs (AMD EPYC).", "PBEsol relaxation in VASP, 15 runs (24 atoms): 105 to 1,211 s each on 16 vCPUs (AMD EPYC, Intel Xeon).", "PBEsol forces on displaced atoms in VASP, 14 runs (24 atoms): 643 to 1,414 s each on 16 vCPUs (AMD EPYC, Intel Xeon).", "r²SCAN+rVV10 relaxation in VASP, 6 runs (24 atoms): 672 to 1,477 s each on 16 vCPUs (AMD EPYC, Intel Xeon).", "PBEsol permittivity and Born charges by perturbation theory in VASP, 3 runs (24 atoms): 452 to 955 s each on 16 vCPUs (AMD EPYC, Intel Xeon).", "r²SCAN+rVV10 forces on displaced atoms in VASP, 19 runs (24 atoms): 436 to 1,412 s each on 16 vCPUs (AMD EPYC, Intel Xeon).", "r²SCAN+rVV10 relaxation under constant forces in VASP, 6 runs (24 atoms): 1,146 to 1,872 s each on 16 vCPUs (AMD EPYC, Intel Xeon).", "r²SCAN+rVV10 levels on a fine mesh in VASP (24 atoms): 533 s on 16 vCPUs (Intel Xeon).", "PBEsol relaxation under constant forces in VASP, 3 runs (24 atoms): 254 to 1,260 s each on 16 vCPUs (AMD EPYC).", "PBEsol levels on a fine mesh in VASP, 4 runs (24 atoms): 205 to 429 s each on 16 vCPUs (AMD EPYC, Intel Xeon).", "LDA relaxation in VASP, 4 runs (24 atoms): 151 to 717 s each on 16 vCPUs (AMD EPYC).", "LDA forces on displaced atoms in VASP, 11 runs (24 atoms): 143 to 993 s each on 16 vCPUs (AMD EPYC, Intel Xeon).", "LDA permittivity and Born charges by perturbation theory in VASP (24 atoms): 939 s on 16 vCPUs (Intel Xeon).", "LDA relaxation under constant forces in VASP, 2 runs (24 atoms): 577 to 1,038 s each on 16 vCPUs (AMD EPYC).", "LDA levels on a fine mesh in VASP (24 atoms): 244 s on 16 vCPUs (Intel Xeon).", "HSE06 single point in VASP, 3 runs (24 atoms): 1,149 to 1,326 s each on 32 vCPUs (AMD EPYC).", "dielectric-dependent hybrid single point in VASP (24 atoms): 789 s on 32 vCPUs (AMD EPYC).", "a search with the learned potential PET-MAD (24 atoms): 113 s on 32 vCPUs (AMD EPYC)."]}